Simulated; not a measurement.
{"formula": "Rh3Ir2", "space_group": "P2_1/m", "property": "Bader charges", "method": {"name": "r²SCAN, with Bader's analysis of the density", "program": "our DFT code", "known_error": "In our tests on over 100 crystals, our DFT code's and VASP's mean charges of an element differed by 0.01 e in the median, and by about 0.3 e at most, in perchlorates, where our DFT code's match a calculation with all the electrons."}, "notes": ["A Bader charge is not an oxidation state: in a salt it's usually smaller, and in an alloy it also counts how the atoms share the space.", "Our own script averages the atoms' charges, and gives any maximum of the density on a bond between two like atoms of a non-metal or metalloid to those atoms.", "Electrons between the atoms, as in an electride, count as an atom's unless the density has a maximum there.", "The values leave out spin–orbit coupling."], "structure": {"cell": {"a": 6.032, "b": 3.817, "c": 6.038, "beta": 90.05}, "sites": [["Rh", "2e", 0.0515, 0.25, 0.1486], ["Rh", "2e", 0.6479, 0.25, 0.9521], ["Rh", "2e", 0.8494, 0.25, 0.5508], ["Ir", "2e", 0.25, 0.25, 0.7477], ["Ir", "2e", 0.4516, 0.25, 0.3517]], "relaxed_in": "r²SCAN", "starting_structure": "a calculated one from the Alexandria database"}, "values": {"mean_charges_e": {"Rh": 0.06, "Ir": -0.09}, "mean_basin_volumes_Å3": {"Rh": 13.3, "Ir": 14.8}}, "ground_state": {"method": "r²SCAN", "program": "our DFT code", "energy_above_hull_meV_per_atom": 3, "magnetic_order": "none"}, "run_times": {"this_property": ["Our DFT code, r²SCAN single point with Bader charges (10 atoms, 576 k-points): 17 s on 16 vCPUs (AMD EPYC)."]}}